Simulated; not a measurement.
{"formula": "Cs2CaZnAs2", "space_group": "Ibam", "property": "effective masses", "method": {"name": "r²SCAN+rVV10 without spin–orbit coupling or phonons, as the bare bands' conductivity masses, averaged over each edge's carriers at 300 K", "program": "The DFT code and BoltzTraP2 26.3.1", "known_error": "In our tests against HSE06 with spin–orbit coupling, r²SCAN's mean masses were 8% off for the electrons of 12 semiconductors and 13% off for the holes of nine, which were mostly too light."}, "notes": ["A carrier's mass is the harmonic mean over directions.", "The distance to the next band is the least at one k-point, among the states within 0.1 eV of the edge.", "Coordinates of k are in the reciprocal axes of the conventional cell.", "The remaining notes are on the crystal's structure and ground state.", "The gap in r²SCAN+rVV10 is typically 20 to 30% too narrow, by our tests."], "structure": {"cell": {"a": 6.769, "b": 16.351, "c": 6.856}, "sites": [["Cs", "8j", 0.2363, 0.32, 0], ["Ca", "4a", 0, 0, 0.25], ["Zn", "4b", 0.5, 0, 0.25], ["As", "8j", 0.2188, 0.5829, 0]], "relaxed_in": "r²SCAN+rVV10", "starting_structure": "a calculated one from the Alexandria database"}, "values": {"electron_mass_mₑ": 0.52, "electron_masses_by_direction_mₑ": {"along a": 0.38, "along c": 0.48, "along b": 0.96}, "electron_density_of_states_mass_mₑ": 0.55, "effective_density_of_conduction_states_at_300_K_per_cm3": 1e+19, "conduction_bottom_at": "Γ", "distance_to_the_next_conduction_band_eV": 0.3, "hole_mass_mₑ": 1.5, "hole_masses_by_direction_mₑ": {"along a": 0.64, "along c": 2.3, "along b": 20}, "hole_density_of_states_mass_mₑ": 4.6, "effective_density_of_valence_states_at_300_K_per_cm3": 2.5e+20, "valence_top_at": "near k = (0.47, 0, 0.14)", "distance_to_the_next_valence_band_eV": 0.16}, "ground_state": {"method": "r²SCAN+rVV10", "program": "dft", "energy_above_hull_meV_per_atom": 31, "magnetic_order": "none"}, "run_times": {"this_property": ["r²SCAN+rVV10 single point with band energies, 6 runs (12 atoms, 32 k-points): from 6 s (bands at 32 k-points) to 39 s (bands at 201 k-points) on 16 vCPUs (Intel Xeon), summing to 2.5 min.", "r²SCAN+rVV10 single point with band energies (12 atoms, 32 k-points, bands at 1 k-point): 20 s on 4 vCPUs (Intel Xeon).", "BoltzTraP2, band interpolation and Boltzmann transport (12 atoms, 5 bands, 488 irreducible k-points): 9 s on 4 vCPUs (AMD EPYC).", "Together these used 42 vCPU-minutes."]}}